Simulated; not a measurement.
{"formula": "Y6BiO12", "space_group": "R-3", "property": "electronic permittivity and Born charges", "method": {"name": "HSE06 perturbation theory, with the ions held, on the structure from r²SCAN, in its magnetic order and averaged over that order's domains", "program": "dft", "known_error": "In our tests of HSE06 on 15 magnetic insulators, beside four in which it gave no value or didn't finish, the electronic permittivity was typically 6% from the measured one, and no crystal's mean error was much over 10%, except in two compounds of Eu, whose values were 20 and 51% too high."}, "notes": ["The structure's stability wasn't tested in HSE06.", "The values leave out spin–orbit coupling.", "The remaining notes are on the crystal's structure and ground state.", "Where the moments lie on non-metals, the gap in r²SCAN can be far narrower than a hybrid functional's.", "r²SCAN can choose the wrong magnetic order, or give one to a crystal that really has none."], "caution": "Some of these results are doubtful; see the notes after them.", "values": {"electronic_permittivity": null, "refractive_index": null, "principal_refractive_indices": null, "birefringence": null, "reflectance_below_the_gap": null, "electronic_polarisability_Å3_per_formula_unit": null, "electronic_permittivity_tensor": null, "born_charges_e": null}, "structure": {"cell": {"a": 9.915, "c": 9.333}, "sites": [["Y", "18f", 0.0485, 0.258, 0.6488], ["Bi", "3a", 0, 0, 0], ["O", "18f", 0.0388, 0.2239, 0.3986], ["O", "18f", 0.0425, 0.2023, 0.889]], "relaxed_in": "r²SCAN", "starting_structure": "a calculated one from the Alexandria database"}, "ground_state": {"method": "r²SCAN", "program": "dft", "energy_above_hull_meV_per_atom": 15, "magnetic_order": "antiferromagnetic"}, "notes_on_the_results": {"notes": ["The numbers that follow are only as calculated, and are too unsure to count as results. The response to a field didn't converge with the k-points of our usual mesh, and a run on a finer one gave no result.", "Electronic permittivity ε∞, with the ions held: 5.06 in the plane of a and b and 4.42 along c, with a mean of 4.85. Well below the gap and above the vibrations, the mean gives a refractive index of 2.202, and the birefringence is 0.146, with the lower index for a field along c.", "Born charges in e, as means over directions: Y +3.76 (principal values +2.81, +3.76 and +4.71), Bi +4.68 (principal values +3.97, +5.04 and +5.04), O1 −2.30 (principal values −2.98, −2.18 and −1.75), O2 −2.24 (principal values −2.80, −2.13 and −1.78).", "Where the gap without exact exchange is narrow or closed, as it is here, HSE06's electronic permittivity can be far off.", "The remaining notes are on the crystal's structure and ground state.", "In its magnetic order, a distortion strains the crystal by up to 2.1% and shifts atoms by up to 0.08 Å, which is averaged out in the structure that is given.", "The ground state's band edges weren't searched for again with spin–orbit coupling, so its gap with that may be too wide."]}, "run_times": {"this_property": ["HSE06 single point (38 atoms, 18 k-points, spin-polarised): 22 min on 16 vCPUs (Intel Xeon).", "HSE06 DFPT permittivity and Born charges with their ground state (38 atoms, 18 k-points, spin-polarised): 76 min on 32 vCPUs (AMD EPYC).", "PBEsol single point, 2 runs (38 atoms, spin-polarised): 8 s (24 k-points) and 40 s (96 k-points) on 16 vCPUs (AMD EPYC).", "PBEsol single point with band energies, 2 runs (38 atoms, 96 k-points, spin-polarised): 55 s (bands at 46 k-points) and 1.7 min (bands at 142 k-points) on 16 vCPUs (AMD EPYC).", "HSE06 DFPT permittivity and Born charges with their ground state, out of memory (38 atoms, 72 k-points, spin-polarised): 4.9 h on 32 vCPUs (AMD EPYC).", "Together these used 203 vCPU-hours."]}}